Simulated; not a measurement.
{"formula": "Li2Ni3RhO8", "space_group": "C2/m", "property": "relaxed structure and formation energy", "method": {"name": "r²SCAN+U (U = 2.4 eV on Ni)", "program": "dft", "known_error": "On oxides and halides with a U in our tests, it missed measured formation enthalpies by 0.03 eV per atom and volumes by 1% on average. Its competing phases and elements may have used any of our builds. Put on one zero, their energies agreed within 0.13 meV per atom in nine of ten, but about one magnetic run in fifty ended in another state."}, "notes": ["A learned potential took the relaxation's first steps, and DFT finished it. No distortion of lower symmetry was looked for, except any that an order of spins or orbitals brings, so the crystal may be unstable against one.", "The hull is built from a list of measured and predicted phases of these elements, in the same method. Most of those were relaxed by a learned potential and then loosely by DFT, which in a few left the potential's cell as it was.", "The energies of the metals with a U, and of O₂, F₂ and Cl₂, each have a shift that is fitted to measured formation enthalpies.", "A label such as Ni1 counts that element's sites, in the structure's order.", "The formation energy is relative to bcc Li, Ni's fitted energy, fcc Rh and O₂'s fitted energy.", "Our list of phases has no other structure of this formula, so none was compared.", "Its gap is called direct or indirect in the zone of the magnetic cell, which is twice as large as the crystal's primitive cell and folds its bands.", "The calculation leaves out spin–orbit coupling, which is strong on Rh, and can change or remove the moments, and with them the order and any gap.", "r²SCAN+U can choose the wrong magnetic order, or give one to a crystal that really has none.", "With a U, an order of the d orbitals can distort a crystal far more than it really does."], "caution": "Some of these results are doubtful; see the notes after them.", "structure": {"cell": {"a": 10.064, "b": 5.642, "c": 5.915, "beta": 125.48}, "sites": [["Li", "4i", 0.3798, 0, 0.6195], ["Ni", "2a", 0, 0, 0], ["Ni", "4e", 0.25, 0.25, 0], ["Rh", "2c", 0, 0, 0.5], ["O", "4i", 0.2391, 0, 0.2021], ["O", "4i", 0.246, 0, 0.785], ["O", "8j", 0.0225, 0.2353, 0.7637]], "relaxed_in": "r²SCAN+U (U = 2.4 eV on Ni)", "before_relaxation": {"source": "a calculated one, made by putting other elements into a structure from the Materials Project or the Crystallography Open Database and relaxing it with the learned potential PET-OMat", "space_group": "R-3m", "cell": {"a": 5.836, "c": 14.666}, "sites": [["Li", "6c", 0, 0, 0.3695], ["Ni", "9d", 0.5, 0, 0.5], ["Rh", "3a", 0, 0, 0], ["O", "6c", 0, 0, 0.231], ["O", "18h", 0.1513, 0.8487, 0.0833]]}}, "values": {"formation_energy_eV_per_atom": -1.259, "energy_above_hull_meV_per_atom": 16, "band_gap_eV": 0.2, "gap_is_direct": false, "least_direct_gap_eV": 0.28, "density_g_per_cm3": 5.11, "volume_Å3_per_atom": 9.77, "magnetic_order": "antiferromagnetic", "kind_of_order_is_decided_in_this_method": true, "net_moment_μB_per_formula_unit": 0.0, "dimensions_of_bonding": 3, "is_polar": false, "nearest_neighbours_Å": {"Ni–O": 1.87, "Li–O": 1.9, "Rh–O": 1.96}, "neighbours": {"Li": "4 O (2 at 1.90, 1 at 2.01 and 1 at 2.07 Å) [LiO₄ tetrahedron, angles 104 to 113°]", "Ni1": "6 O (2 at 1.97 and 4 at 2.03 Å) [NiO₆ octahedron, angles 80 to 100°]", "Ni2": "6 O (2 at 1.87, 2 at 1.88 and 2 at 1.89 Å) [NiO₆ octahedron, angles 83 to 97°]", "Rh": "6 O (4 at 1.96 and 2 at 2.03 Å) [RhO₆ octahedron, angles 79 to 101°]", "O1": "3 Ni (2 at 1.89 and 1 at 1.97 Å) and 1 Li at 2.01 Å", "O2 and O3": "2 Ni at 1.87 to 2.03 Å, 1 Rh at 1.96 to 2.03 Å and 1 Li at 1.90 to 2.07 Å"}, "shortest_distances_of_other_pairs_Å": {"Ni–Ni": 2.82, "Ni–Rh": 2.9, "Li–Rh": 3.3, "Li–Ni": 3.35, "Li–Li": 3.44}, "lowest_mixture_of_other_formulas": [{"formula": "LiNi2O4", "space_group": "P4_332", "share_of_atoms": 0.455, "formation_energy_eV_per_atom": -1.234, "structure_is_from": "the Materials Project"}, {"formula": "Li2NiO3", "space_group": "C2/m", "share_of_atoms": 0.234, "formation_energy_eV_per_atom": -1.604, "structure_is_from": "the Materials Project"}, {"formula": "RhO2", "space_group": "P4_2/mnm", "share_of_atoms": 0.214, "formation_energy_eV_per_atom": -1.055, "structure_is_from": "the Materials Project"}, {"formula": "Ni7O8", "space_group": "Fm-3m", "share_of_atoms": 0.097, "formation_energy_eV_per_atom": -1.166, "structure_is_from": "our own calculations"}], "energy_above_that_mixture_meV_per_atom": 16}, "notes_on_the_results": {"notes": ["The crystal's relaxation began in space group R-3m with 14 atoms in the primitive cell, and didn't keep that symmetry.", "Through its 4 O, Li shares corners with 9 Ni and 3 Rh. Through its 6 O, each Ni shares edges with 4 Ni and 2 Rh, and corners with 6 Li. Through its 6 O, Rh shares edges with 6 Ni, and corners with 6 Li.", "Against the structure on which the magnetic orders were first compared, the lowest one's relaxation strains the crystal by up to 2.0% and shifts atoms by up to 0.11 Å.", "Occupations of the d shells' natural orbitals, out of 1 for each spin, with U = 2.4 eV on Ni: Ni1, majority 1.00, 0.99 × 3, 0.92 and minority 1.00, 0.99, 0.98, 0.20, 0.17; Ni2, 1.00 × 2, 0.99, 0.56, 0.50 in both spins.", "The electrons with a U may settle in several states, and this is the lowest that a search found in this cell. The orbitals with a U have less symmetry than the starting structure, and the atoms were free to follow.", "The crystal has moments on Rh, which has no U, and in our tests on such compounds so narrow a gap in r²SCAN+U was typically a seventh of HSE06's."]}, "run_times": {"relaxation_and_ground_state": ["The learned potential PET-OMat, first guess at the structure, which DFT may not use (14 atoms): 9 s on 4 vCPUs (AMD EPYC).", "r²SCAN+U single point, 2 runs (spin-polarised): 47 s (28 atoms, 24 k-points, light settings) and 2.4 min (14 atoms, 4×4×4 k-mesh) on 4 vCPUs (Intel Xeon).", "r²SCAN+U single point, 3 runs (spin-polarised): from 20 s (28 atoms, 108 k-points, light settings) to 4.5 min (28 atoms, 392 k-points) on 16 vCPUs, summing to 5.3 min.", "r²SCAN+U search for the lowest filling of the orbitals, 4 runs (spin-polarised, light settings): from 10 s (14 atoms, 16 k-points) to 33 s (28 atoms, 12 k-points) on 4 vCPUs, summing to 82 s.", "r²SCAN+U single point, 16 runs: from 6 s (14 atoms, 4×4×4 k-mesh, spin-polarised) to 53 s (14 atoms, 784 k-points, spin-polarised) on 4 vCPUs, summing to 5.3 min.", "r²SCAN+U single point, 22 runs (spin-polarised): from 5 s (14 atoms, 6×6×6 k-mesh, light settings) to 99 s (28 atoms, 350 k-points) on 16 vCPUs, summing to 8.4 min.", "r²SCAN+U relaxation (14 atoms, 320 k-points, spin-polarised, 7 steps): 36 s on 4 vCPUs (Intel Xeon 6975P-C).", "r²SCAN+U relaxation, 5 runs: from 28 s (14 atoms, 300 k-points, 12 steps) to 1.9 min (28 atoms, 150 k-points, spin-polarised, 12 steps) on 16 vCPUs, summing to 6.2 min.", "r²SCAN+U single point with band energies, 2 runs (28 atoms, 392 k-points, spin-polarised): 72 s (bands at 10 k-points) and 2.3 min (bands at 161 k-points) on 16 vCPUs (Intel Xeon).", "Together these used 6.9 vCPU-hours."]}}